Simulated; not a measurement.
{"material": "amorphous SiO₂/largely crystalline HfO₂ with an oxide layer of 50% Nd and 50% U, at 3.6×10¹⁴ cations/cm²", "family": "thinner and thicker dipole layers between amorphous silica and largely crystalline hafnia", "design": {"dopant": "U", "codopant": "Nd", "share": 50, "cations": 4}, "added_cations_1e14_per_cm2": {"Nd": 1.81, "U": 1.81}, "method": "Learned potentials made this structure. NEP89 quenched the two films, and PET-MAD relaxed them, and then, with every mass set to 25 u, melted the middle of the stack at 5000 K, held it at 3200 K for 4.5 ps, cooled it to 1400 K in 9 ps and then to 100 K, and relaxed it. r²SCAN in our DFT code at 500 eV (PAW, Γ point, dipole correction) then relaxed it for up to 12 steps, towards 0.12 eV/Å. Atoms tagged 0 stayed where the potentials put them, and those tagged 2 moved as one body. The undoped stacks' and crystalline oxides' values were calculated beforehand in our DFT code, with the same PAW files. A threshold shift is the vacuum step of a blank, which is the same stack with a layer of HfO₂, less this stack's. The learned potential is poor for open 4f shells, so it melted La in place of Nd, and only the DFT relaxation tells the two apart. There Nd is trivalent, with its 4f electrons held in the core, so their levels are left out of the gap. The blank's layer has as many cations as this one. What HSE06 adds to the blank is taken from a blank with eight. No cell was tested for whether bonds still join the silica to the hafnia.", "check_against_measurements": "At this dose the method failed its check. With La, Al and Y, mean shifts from the blank were 0.165 V off, where predicting no shift gives 0.166, though the three came out in the measured order. From the stack with no layer, which wasn't the check's zero, they were 0.05 V off. The measured values were interpolated or scaled from other doses, and the other elements and quantities are unchecked at this one. No measured shift was compared for Nd. No measured shift was compared for U.", "limits": "There is no silicon channel, gate metal or fixed charge, and the layer was put at the interface by hand. The potentials have no explicit long-range electrostatics. PET-MAD's energies favour large dipoles more than r²SCAN's do, so it probably exaggerates differences between layers. The slab's free faces can set its gap. The melt's height is fixed by an assumed volume for each oxide, which the added thickness mostly repeats.", "note": "This is one small glass. Its step scatters from glass to glass by 0.6 to 1.2 V, depending on the layer, so only the mean of many is a prediction. A state's shares are as our DFT code divides it among the atoms, and another division would give other shares.", "caution": "Some of these results are doubtful; see the notes after them.", "zero_of_the_shifts": "The blank only adds HfO₂ to HfO₂, which should shift nothing, yet its vacuum step lies 0.21 ± 0.05 V from that of the stack with no layer, for an unknown cause. So the zero of these shifts is unsure by about that much, and those from the blank were mostly more negative than the measured ones.", "threshold_shift_of_all_cells_V": {"mean": -0.228, "standard_error": 0.063, "cells": 125, "mean_from_the_stack_with_no_layer": -0.016}, "r2SCAN": {"vacuum_step_hafnia_less_silica_eV": -0.387, "slab_gap_eV": 0.695, "highest_filled_state_shares": {"O": 0.95, "Si": 0.0, "Hf": 0.04, "Nd": 0.0, "U": 0.0}, "lowest_empty_state_shares": {"O": 0.09, "Si": 0.0, "Hf": 0.0, "Nd": 0.0, "U": 0.9}, "threshold_shift_V": -0.994, "largest_force_left_eV_per_angstrom": 0.077, "dopants": {"Nd": {"effective_coordination_number": 4.26, "oxygen_bond_angstrom": 2.333, "share_of_its_oxygens_on_Si": 0.11, "share_of_its_oxygens_on_Hf": 0.89}, "U": {"effective_coordination_number": 4.2, "oxygen_bond_angstrom": 2.026, "share_of_its_oxygens_on_Si": 0.56, "share_of_its_oxygens_on_Hf": 0.22}}, "Si_O_Si_bridges": 41, "oxygens_on_one_Si": 14, "O_O_bonds": 0}, "structure_from_the_learned_potentials": {"cell_angstrom": [10.5, 10.5, 28.0], "elements": "O O Si O O O O O O O Si O O O Si Si O O Si Si O O Si Si O O Si O Si Si O Si Si Si Si Si O Si Si O Si O Si O O O O O Si O O O O O O Si O O O O O O O Si O O Si O O O O O Hf O O Hf O O O O O Hf Hf Hf O Hf O O O O Hf O O O Hf O O Hf Hf O O O O O O O Hf O O O Hf Hf Hf O O O O O O O O Hf O O O Hf Hf Hf O Hf O Hf O O Hf O O O O Hf Hf Hf O O O O Nd O O U O O O O Nd O U", "tags": "0101110100101101000010010111110001110000000001010000111101111101111110002112122122111122222122111122112112122111211221212211211212222112112212211111111111111", "positions_angstrom": [[8.918, 8.432, 8.25], [3.432, 10.353, 12.474], [9.775, 1.052, 7.017], [7.829, 10.171, 9.823], [10.201, 9.516, 10.526], [5.573, 0.226, 10.964], [4.837, 8.443, 7.848], [2.011, 5.246, 19.228], [6.283, 1.078, 8.464], [0.777, 1.049, 6.429], [9.552, 5.795, 11.792], [5.702, 6.305, 5.42], [1.227, 1.186, 11.937], [4.944, 6.644, 9.827], [7.134, 6.383, 6.292], [2.429, 1.048, 13.033], [3.78, 4.45, 5.165], [2.109, 9.531, 5.305], [1.842, 8.138, 6.146], [5.511, 2.351, 7.819], [5.27, 5.441, 12.069], [2.535, 3.349, 7.119], [4.111, 5.93, 5.816], [8.574, 3.418, 10.306], [6.579, 3.515, 7.596], [4.588, 8.189, 11.833], [1.009, 2.407, 10.9], [2.852, 6.188, 11.391], [5.898, 4.673, 13.389], [9.299, 9.853, 9.244], [4.159, 5.885, 7.44], [8.142, 3.76, 7.318], [2.794, 3.078, 8.688], [0.435, 1.286, 15.14], [1.805, 5.126, 10.735], [7.31, 3.443, 16.559], [8.94, 2.442, 6.717], [2.239, 0.499, 6.003], [9.228, 8.556, 6.66], [8.087, 7.658, 5.89], [5.133, 6.892, 8.283], [8.111, 5.044, 6.293], [3.501, 2.99, 5.854], [4.367, 2.756, 8.888], [4.866, 2.257, 6.344], [9.939, 2.636, 10.694], [2.849, 6.98, 5.497], [0.572, 8.518, 13.203], [3.508, 9.333, 8.178], [3.264, 0.193, 7.284], [6.653, 6.576, 7.835], [2.259, 8.384, 7.715], [8.061, 0.172, 12.43], [0.327, 5.799, 10.724], [1.639, 3.743, 11.587], [4.301, 9.719, 11.223], [0.204, 7.961, 6.203], [2.409, 4.568, 9.329], [7.371, 2.296, 10.475], [8.617, 3.393, 15.615], [8.429, 4.698, 11.281], [3.089, 2.285, 16.12], [8.663, 4.085, 8.829], [6.76, 0.846, 10.003], [3.52, 9.626, 9.788], [10.076, 5.255, 13.225], [4.426, 6.595, 11.334], [1.843, 2.066, 9.523], [6.33, 2.222, 15.96], [9.102, 10.183, 6.408], [2.8, 1.732, 5.072], [9.939, 0.973, 8.637], [0.11, 7.918, 22.501], [9.466, 0.88, 14.531], [3.687, 10.087, 17.157], [7.11, 2.67, 22.504], [8.906, 7.858, 19.161], [1.863, 3.963, 22.876], [3.61, 1.194, 21.114], [1.667, 5.375, 15.357], [0.108, 9.169, 20.918], [3.61, 2.668, 22.502], [3.559, 3.901, 18.843], [0.083, 9.018, 18.871], [8.982, 10.38, 19.223], [10.238, 4.697, 15.091], [8.86, 1.524, 22.928], [3.61, 6.445, 21.116], [7.111, 6.444, 21.116], [8.859, 9.213, 22.876], [8.86, 5.332, 21.403], [1.836, 10.354, 19.175], [0.111, 6.447, 21.112], [1.859, 1.522, 22.926], [2.473, 1.215, 17.622], [6.574, 3.125, 13.276], [1.821, 2.687, 18.766], [1.772, 6.218, 17.488], [3.61, 7.919, 22.503], [5.36, 1.522, 22.927], [9.021, 6.198, 15.708], [7.594, 2.676, 18.015], [0.11, 1.196, 21.115], [5.13, 5.192, 19.171], [6.946, 10.121, 17.162], [5.361, 6.772, 22.928], [2.94, 3.766, 14.93], [7.109, 9.168, 20.919], [0.109, 3.92, 20.921], [6.64, 4.879, 16.736], [7.141, 8.916, 18.759], [7.408, 7.168, 15.072], [7.112, 7.917, 22.503], [1.848, 7.823, 19.053], [4.385, 2.116, 18.348], [5.356, 3.963, 22.876], [8.857, 3.964, 22.878], [3.404, 7.478, 17.077], [7.11, 1.195, 21.116], [5.547, 10.381, 19.316], [8.862, 6.772, 22.928], [5.36, 0.082, 21.403], [7.267, 7.311, 17.279], [3.58, 4.919, 17.069], [3.61, 3.919, 20.918], [9.046, 6.342, 17.792], [5.238, 6.284, 17.414], [1.859, 0.083, 21.401], [5.324, 7.844, 18.802], [5.36, 5.333, 21.404], [5.359, 9.213, 22.876], [8.859, 0.084, 21.403], [7.11, 3.918, 20.92], [3.165, 2.402, 13.394], [6.138, 1.249, 17.917], [1.858, 9.213, 22.874], [8.24, 8.737, 14.235], [8.876, 5.061, 19.281], [3.61, 9.167, 20.919], [0.11, 2.668, 22.504], [3.534, 8.834, 18.785], [1.859, 5.333, 21.404], [1.859, 6.772, 22.928], [5.811, 0.112, 14.293], [0.751, 2.869, 14.854], [8.935, 7.286, 11.886], [9.996, 3.066, 18.799], [5.432, 7.438, 15.47], [4.672, 4.555, 14.427], [7.272, 1.298, 14.109], [7.055, 5.685, 13.853], [1.656, 0.418, 14.362], [0.054, 4.872, 17.286], [0.15, 7.589, 17.338], [3.964, 9.011, 15.128], [0.612, 0.926, 16.728], [9.52, 9.244, 12.611]]}, "structure_after_r2SCAN": {"cell_angstrom": [10.5, 10.5, 28.0], "elements": "O O Si O O O O O O O Si O O O Si Si O O Si Si O O Si Si O O Si O Si Si O Si Si Si Si Si O Si Si O Si O Si O O O O O Si O O O O O O Si O O O O O O O Si O O Si O O O O O Hf O O Hf O O O O O Hf Hf Hf O Hf O O O O Hf O O O Hf O O Hf Hf O O O O O O O Hf O O O Hf Hf Hf O O O O O O O O Hf O O O Hf Hf Hf O Hf O Hf O O Hf O O O O Hf Hf Hf O O O O Nd O O U O O O O Nd O U", "tags": "0101110100101101000010010111110001110000000001010000111101111101111110002112122122111122222122111122112112122111211221212211211212222112112212211111111111111", "positions_angstrom": [[8.918, 8.432, 8.25], [3.56, 10.302, 12.467], [9.775, 1.052, 7.017], [7.894, 10.202, 9.879], [10.276, 9.512, 10.464], [5.634, 0.194, 10.932], [4.837, 8.443, 7.848], [2.365, 5.255, 19.092], [6.283, 1.078, 8.464], [0.777, 1.049, 6.429], [9.7, 5.815, 11.734], [5.702, 6.305, 5.42], [1.335, 1.168, 11.944], [4.948, 6.607, 9.809], [7.134, 6.383, 6.292], [2.6, 1.04, 12.989], [3.78, 4.45, 5.165], [2.109, 9.531, 5.305], [1.842, 8.138, 6.146], [5.511, 2.351, 7.819], [5.476, 5.44, 12.013], [2.535, 3.349, 7.119], [4.111, 5.93, 5.816], [8.625, 3.422, 10.309], [6.579, 3.515, 7.596], [4.708, 8.159, 11.802], [1.051, 2.396, 10.917], [2.978, 6.107, 11.466], [6.179, 4.673, 13.3], [9.324, 9.87, 9.213], [4.159, 5.885, 7.44], [8.142, 3.76, 7.318], [2.794, 3.078, 8.688], [0.723, 1.284, 15.132], [1.901, 5.115, 10.748], [7.68, 3.515, 16.452], [8.94, 2.442, 6.717], [2.239, 0.499, 6.003], [9.228, 8.556, 6.66], [8.087, 7.658, 5.89], [5.133, 6.892, 8.283], [8.111, 5.044, 6.293], [3.501, 2.99, 5.854], [4.367, 2.756, 8.888], [4.866, 2.257, 6.344], [9.969, 2.6, 10.722], [2.849, 6.98, 5.497], [0.718, 8.636, 13.126], [3.508, 9.333, 8.178], [3.264, 0.193, 7.284], [6.653, 6.576, 7.835], [2.259, 8.384, 7.715], [8.169, 0.465, 12.508], [0.451, 5.833, 10.653], [1.679, 3.734, 11.588], [4.383, 9.677, 11.193], [0.204, 7.961, 6.203], [2.472, 4.569, 9.333], [7.399, 2.326, 10.441], [8.874, 3.371, 15.365], [8.55, 4.736, 11.254], [3.409, 2.292, 15.991], [8.663, 4.085, 8.829], [6.795, 0.87, 9.997], [3.54, 9.607, 9.792], [10.291, 5.288, 13.126], [4.538, 6.555, 11.344], [1.836, 2.069, 9.511], [6.64, 2.296, 15.93], [9.102, 10.183, 6.408], [2.8, 1.732, 5.072], [9.939, 0.973, 8.637], [0.502, 7.936, 22.378], [9.772, 0.803, 14.526], [4.047, 10.116, 17.061], [7.502, 2.688, 22.38], [9.272, 7.894, 19.023], [2.255, 3.981, 22.752], [4.002, 1.213, 20.99], [1.991, 5.376, 15.186], [0.5, 9.187, 20.794], [4.002, 2.687, 22.378], [3.938, 3.937, 18.728], [0.443, 9.049, 18.754], [9.34, 10.412, 19.091], [10.578, 4.715, 14.975], [9.252, 1.542, 22.804], [4.002, 6.464, 20.992], [7.503, 6.463, 20.992], [9.25, 9.231, 22.752], [9.252, 5.35, 21.279], [2.232, 10.356, 19.057], [0.503, 6.465, 20.988], [2.251, 1.54, 22.802], [2.85, 1.246, 17.534], [6.855, 3.135, 13.2], [2.23, 2.702, 18.68], [2.136, 6.248, 17.379], [4.002, 7.937, 22.379], [5.752, 1.541, 22.804], [9.364, 6.225, 15.574], [8.078, 2.785, 17.878], [0.501, 1.214, 20.991], [5.514, 5.225, 19.029], [7.322, 10.243, 17.052], [5.753, 6.791, 22.804], [3.242, 3.757, 14.799], [7.501, 9.186, 20.795], [0.501, 3.938, 20.798], [7.039, 4.964, 16.598], [7.517, 8.96, 18.628], [7.716, 7.147, 14.97], [7.503, 7.936, 22.379], [2.199, 7.82, 18.933], [4.791, 2.157, 18.206], [5.748, 3.981, 22.752], [9.248, 3.983, 22.754], [3.751, 7.517, 16.959], [7.502, 1.214, 20.992], [5.942, 10.415, 19.203], [9.254, 6.79, 22.804], [5.752, 0.1, 21.279], [7.63, 7.381, 17.138], [3.921, 4.955, 16.95], [4.002, 3.937, 20.794], [9.396, 6.38, 17.667], [5.569, 6.331, 17.306], [2.251, 0.101, 21.277], [5.69, 7.896, 18.656], [5.752, 5.351, 21.28], [5.751, 9.231, 22.752], [9.25, 0.102, 21.279], [7.502, 3.936, 20.796], [3.375, 2.397, 13.247], [6.591, 1.336, 17.938], [2.25, 9.231, 22.75], [8.423, 8.8, 14.082], [9.288, 5.115, 19.16], [4.002, 9.185, 20.795], [0.502, 2.687, 22.38], [3.872, 8.848, 18.684], [2.251, 5.351, 21.28], [2.251, 6.79, 22.804], [6.092, 0.19, 14.308], [1.011, 2.853, 14.765], [9.114, 7.337, 11.852], [10.441, 3.158, 18.703], [5.768, 7.46, 15.344], [4.985, 4.536, 14.362], [7.586, 1.38, 14.182], [7.338, 5.701, 13.722], [1.936, 0.417, 14.363], [0.389, 4.862, 17.129], [0.512, 7.606, 17.206], [4.364, 9.124, 15.078], [0.923, 0.991, 16.722], [9.646, 9.29, 12.516]]}, "notes_on_the_results": {"known_limit": "Where our DFT code holds a lanthanide's 4f shell in the core, it uses pslibrary's PAW files with an added f projector. That projector was set by agreement with VASP, so a repeat in VASP isn't wholly independent. "}, "run_times": ["melt and quench of 2 cells with the learned potential PET-MAD, 64 runs (157 atoms): 1,991 to 5,179 s each on 4 vCPUs (AMD EPYC, Intel Xeon).", "r²SCAN relaxation in our DFT code, 126 runs (157 atoms): 367 to 2,082 s each on 16 vCPUs (AMD EPYC, Intel Xeon).", "HSE06 single point in our DFT code, 4 runs (157 atoms): 545 to 947 s each on 16 vCPUs (AMD EPYC)."]}